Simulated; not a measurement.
{"material": "amorphous Tb₀.₈Mg₀.₂O₁.₄ on GaN", "family": "amorphous insulators on GaN and silicon carbide", "design": {"channel": "GaN", "host": "Tb", "guest": "Mg", "share": 0.2, "nitrogen": 0}, "what": "band alignment of amorphous Tb₀.₈Mg₀.₂O₁.₄ on GaN(0001)", "method": "The line-up is the mean of 10 stacks in r²SCAN, and the insulator's edges are the median of 6 vibrating cells in dielectric-dependent PBE0. All were quenched with the learned potential PET-MAD. The channel's edges are HSE06's, with spin–orbit coupling. The code is our DFT code, but for the channel's lattice and spin–orbit shift and the permittivity, which are VASP's. The interfaces are abrupt, with no interlayer. A stack has a gap if r²SCAN gives it over 0.3 eV at its one k-point. The others are averaged in, and the barriers are unsound if they are the majority. The optical permittivity is from r²SCAN in VASP.", "check_against_measurements": {"summary": "Barriers for holes were compared with 18 photoemission values from three groups, mostly of simple oxides on GaN. A change of insulator within one group's values was 0.63 eV off, against 1.03 eV for predicting no change, but among the metal oxides alone it was hardly better than predicting no change. Barriers for electrons failed the same check (1.6 eV off, no better than no change), and oxynitrides, the interface's own dipole and the other properties are unchecked.", "properties": {"barrier for holes": {"bar": "missed, with an error in a change of 0.63 eV, where 0.5 was allowed and predicting no change gives 1.03", "least_change_taken_as_resolved": "0.65 eV"}}, "failed": {"barrier for electrons": "an error in a change of 1.63 eV, against a bar of 0.50 and 1.60 for predicting no change"}}, "known_limit": "Against 12 measured cases on GaN and SiC, ten of this method's conduction edges were within about 0.8 eV, as often high as low. MgO's was about 3 eV too low, and that of an oxide of Al and Ti 1.5 eV too high. So a change in the barrier for electrons between insulators was no better than predicting none. Where our DFT code holds a lanthanide's 4f shell in the core, it uses pslibrary's PAW files with an added f projector. That projector was set by agreement with VASP, so a repeat in VASP isn't wholly independent.", "caveats": ["The learned potential treated Tb as Y. DFT has Tb with its 4f shell in the core, so the edges leave out any 4f levels.", "By our own rule, a cell is partly crystallised if its cations' strongest Bragg peak is over half a perfect crystal's. Glassy ones have 0.15 to 0.4 of it, and some lie between.", "The hybrid's gaps of these glasses can miss those of real films by about 2 eV either way. Silica's is 9.9 eV against a measured 8.9 (Afanas'ev and Stesmans, 2000), and MgO's barriers on GaN are 2.3 eV for holes and 0.1 for electrons, against a measured 1.2 and 2.8 (Supardan and colleagues, 2019)."], "percent_of_stacks_with_a_gap": 100.0, "channel_gap_ev": 3.154, "values": {"electron_barrier_ev": 1.151, "hole_barrier_ev": 1.146, "insulator_gap_ev": 5.451, "density_g_cm3": 7.201, "optical_permittivity": 3.712}, "standard_errors_of_sampling": {"electron_barrier_ev": 0.129, "hole_barrier_ev": 0.119, "insulator_gap_ev": 0.046, "density_g_cm3": 0.056, "optical_permittivity": 0.034}, "partly_crystallised_but_counted_with_the_rest": {"stacks": "0 of 10", "cells_of_the_glass": "0 of 6"}, "definitions": "The barrier for holes is the channel's valence edge less the insulator's, and that for electrons is the insulator's conduction edge less the channel's. By our own rule, the glass's valence edge passes over one filled level for every 20 anions, which in oxides usually puts it 0.2 to 0.7 eV under the highest, and with nitrogen can put it further. Its conduction edge passes over up to as many empty levels that are spread over fewer than ten atoms.", "run_times": ["r²SCAN and HSE06 on the channel's crystal in our DFT code (4 atoms): 11 s on 16 vCPUs (Intel Xeon).", "melt, quench and vibrations of the glass with PET-MAD, 6 runs (96 atoms): 1,300 to 1,656 s each on 4 vCPUs (AMD EPYC).", "r²SCAN relaxation of the glass in our DFT code, 6 runs (96 atoms): 92 to 637 s each on 16 vCPUs (AMD EPYC, Intel Xeon).", "levels of the glass in our DFT code, once with HSE06 and twice with dielectric-dependent PBE0, 6 runs (96 atoms): 209 to 349 s each on 16 vCPUs (AMD EPYC, Intel Xeon).", "melt and quench of the insulator on the channel with PET-MAD, 10 runs (285 atoms): 995 to 2,160 s each on 16 vCPUs (AMD EPYC, Intel Xeon).", "r²SCAN relaxation of the stack in our DFT code, 10 runs (375 atoms): 331 to 1,245 s each on 16 vCPUs (AMD EPYC, Intel Xeon)."]}